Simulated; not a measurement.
{"formula": "CuPd5Te8", "space_group": "F-43m", "property": "electric field gradients and quadrupole couplings", "method": {"name": "r²SCAN+rVV10", "program": "our DFT code", "known_error": "In our tests on 74 crystals, 83 quadrupole couplings of various elements lay typically 10% from the measured ones, and within 25% four times in five, though small ones can be far off."}, "notes": ["The gradients are for atoms at rest. Vzz is the tensor's principal value of largest size. A coupling is the size of eQVzz/h, for the isotope's tabulated quadrupole moment Q (Stone, IAEA, INDC(NDS)-0833, 2021). A site's number counts its element's sites in the structure's order.", "Spin–orbit coupling is left out, which can move the gradients at and beside Te. In our tests it moved some heavy elements' by next to nothing, and Bi's in Bi₂Se₃ by over half."], "caution": "Some of these results are doubtful; see the notes after them.", "values": {"sites": {"Cu": {"Vzz_1e21_V_per_m2": 0.0}, "Pd1": {"Vzz_1e21_V_per_m2": 0.0}, "Pd2": {"Vzz_1e21_V_per_m2": -3.27, "asymmetry": 0.0, "Vzz_axis": "along ⟨111⟩", "isotope": "105Pd", "quadrupole_coupling_size_MHz": 52.2, "highest_NQR_line_MHz": 15.7}, "Te1": {"Vzz_1e21_V_per_m2": null}, "Te2": {"Vzz_1e21_V_per_m2": null}}}, "structure": {"cell": {"a": 11.161}, "sites": [["Cu", "4a", 0, 0, 0], ["Pd", "4c", 0.25, 0.25, 0.25], ["Pd", "16e", 0.6253, 0.6253, 0.6253], ["Te", "16e", 0.3847, 0.3847, 0.3847], ["Te", "16e", 0.868, 0.868, 0.868]], "relaxed_in": "r²SCAN+rVV10", "starting_structure": "a calculated one from the Alexandria database"}, "ground_state": {"method": "r²SCAN+rVV10", "program": "our DFT code", "energy_above_hull_meV_per_atom": 47, "magnetic_order": "none"}, "notes_on_the_results": {"notes": ["In 10²¹ V/m², Vzz comes out as +1.39 (asymmetry 0.00) at Te1 and +0.09 (asymmetry 0.00) at Te2. That isn't given as a value, since it changes much with the k-points.", "By Löwdin's projections, Pd2's d orbitals hold 9.16 electrons, and dxy + dx²−y² − (dxz + dyz)/2 − dz² is −0.03, with z along the axis of Vzz. These counts move charge from anions to cations, so they compare only between sites with like neighbours, and to about 0.03 electron. A positive imbalance makes Vzz more positive, but uneven p orbitals, which aren't counted, often outweigh it.", "The gradient at Pd2 is what is left of large parts that cancel. In our repeats of gradients over 0.3 × 10²¹ V/m² that passed our other checks, our DFT code's and VASP's sizes differed by over a quarter at 3 of 36 sites of Pd and 12 of 55 of Pt."]}, "run_times": {"this_property": ["Our DFT code, r²SCAN+rVV10 single point with electric field gradients (14 atoms, 8×8×8 k-mesh): 22 s on 16 vCPUs (Intel Xeon).", "Our DFT code, r²SCAN+rVV10 single point with electric field gradients (14 atoms, 7×7×7 k-mesh): 28 s on 4 vCPUs (AMD EPYC).", "Our DFT code, r²SCAN+rVV10 single point (14 atoms, 7×7×7 k-mesh): 1.8 min on 4 vCPUs (Intel Xeon).", "Together these used 15 vCPU-minutes."]}}